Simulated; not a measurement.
{"formula": "Ba2AgAl3Ge4", "space_group": "P-4m2", "property": "optical response and colour of a metal", "method": {"name": "r²SCAN", "program": "dft", "known_error": "In our tests on 21 metals, its reflectance near 633 nm missed the measured one by 4 percentage points in the median, but by 19 to 28 in copper, TiN and AuAl₂, and in an earlier test by 38 in VN."}, "notes": ["The spectrum is that of independent particles, without local fields or spin–orbit coupling. The free electrons' damping isn't calculated, but taken as 0.1 eV. The transitions between bands are smeared by 0.1 eV, and their lifetimes, which would smooth peaks and dips, are left out.", "A reflectance is a flat surface's at normal incidence, and the colour is that of its mirror reflection in daylight. They and ε are means over polarisations. The film is free-standing and has that mean ε, and the sunlight is AM1.5G. The sphere is far smaller than the wavelength, and a value for a range is a mean over photon energy.", "The lowest plasmon is taken as the first energy at which ε₁ rises through zero with an ε₂ under 2, or under 5 if that zero is sharp. The strongest peak of energy loss can lie far higher. Over 8 eV ε₁ often grazes zero, so the plasmon can be many eV wide, and another zero could have counted. Its energy hasn't been tested against measurement."], "structure": {"cell": {"a": 4.682, "c": 10.407}, "sites": [["Ba", "2g", 0, 0.5, 0.2519], ["Ag", "1a", 0, 0, 0], ["Al", "1b", 0.5, 0.5, 0], ["Al", "2g", 0, 0.5, 0.6186], ["Ge", "1c", 0.5, 0.5, 0.5], ["Ge", "1d", 0, 0, 0.5], ["Ge", "2g", 0, 0.5, 0.8656]], "relaxed_in": "r²SCAN", "starting_structure": "a calculated one from the Alexandria database"}, "values": {"unscreened_plasma_energy_of_free_electrons_eV": 4.29, "least_unscreened_plasma_energy_over_polarisations_eV": 1.35, "polarisation_of_plasmon_and_onset": "across c", "lowest_plasmon_eV": 12.51, "interband_onset_eV": null, "reflectance_percent": {"450 nm": 53, "550 nm": 52, "633 nm": 52, "650 nm": 52}, "permittivity_at_633_nm": {"ε1": 6.9, "ε2": 22}, "interband_ε2": {"0.5 eV": 41, "0.75 eV": 26, "1 eV": 13, "1.25 eV": 9.8, "1.5 eV": 15, "2 eV": 22, "3 eV": 18, "5 eV": 6.6}, "colour_CIELAB": {"L*": 77, "a*": 0, "b*": -1, "C*": 1}, "sunlight_absorbed_by_an_opaque_piece_percent": 44, "daylight_through_a_10_nm_film_percent": 20, "width_of_hyperbolic_range_eV": 0.51, "absorption_of_a_small_sphere_in_water_um2_per_um3": {"400 to 700 nm": 12, "700 to 1350 nm": 6.0}, "mean_interband_ε2_from_800_to_2500_nm": 19}, "ground_state": {"method": "r²SCAN", "program": "dft", "energy_above_hull_meV_per_atom": 67, "magnetic_order": "none"}, "notes_on_the_results": {"notes": ["The free electrons' plasma energy is 4.29 eV (5.2 across c and 1.3 along c). The plasmon is given for light polarised across c, where the crystal conducts best. That polarisation's ε₁ first rises through zero at 1.47 eV, but with an ε₂ of 13 that is too damped to count as a plasmon. The lowest zero that is sharp, or has little loss, is the plasmon at 12.51 eV.", "Up to 8 eV, the mean ε₂ of the transitions between bands has a local peak of 22 at 2.1 eV. For light polarised across c, the ε₂ of the transitions between bands is already over 1 at 0.3 eV, the lowest energy that is looked at, so no onset is given. A clear window, in which it stays under 1 just above the plasmon, is looked for only where the plasmon lies under 5 eV.", "At 633 nm, depending on the polarisation, it reflects 50% across c and 56% along c, a contrast of 6 points.", "Between 0.5 and 5 eV, a small sphere of it in water absorbs with its most prominent peak at 1.40 eV, where its cross-section for each volume is 8.8 μm² per μm³ and ε is −2.7 + 12i for the polarisation that absorbs most. By 5 eV that cross-section has risen further, to 79. The sphere's plasmon needs ε₁ near −3.5 and a small ε₂.", "From 0.69 eV to 1.20 eV the crystal is hyperbolic: ε₁ is negative for one polarisation and positive for another, and in both larger in size than ε₂. The loss matters least at 1.00 eV, where ε is −28 + 18i across c and 18 + 8.0i along c. Its lower end is set by the positive ε₁, and just beyond it ε is 14 + 14i along c. Its upper end is set by the negative ε₁, and just beyond it ε is −12 + 12i across c."]}, "run_times": {"this_property": ["r²SCAN single point with independent-particle optics (10 atoms, 294 k-points, 147-point k-mesh for the optics, 128 bands, k·p interpolation between the k-points): 2.0 min on 4 vCPUs (Intel Xeon)."]}}